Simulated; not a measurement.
{"formula": "Bi4GeTe7", "space_group": "P-3m1", "property": "relaxed structure and ground state", "method": {"name": "B3LYP", "program": "dft", "in_general": "The crystal is relaxed with density functional theory in a plane-wave PAW code, using B3LYP, a hybrid functional that was fitted to molecules, with a fifth of exact exchange, with spin. DFT starts from a learned potential's guess (PET-MAD or PET-OMat) where that lies near the starting structure, and from the starting structure too where the guess goes far. A few collinear magnetic orders are tried wherever a moment survives, and the relaxation keeps the starting symmetry unless such an order lowers it. All this is at 0 K, for perfectly ordered crystals, without zero-point energy, spin–orbit coupling, a Hubbard U or long-range dispersion forces. Here r²SCAN relaxes each crystal first and searches its magnetic orders. B3LYP then relaxes it again on a coarser k-mesh, and its energy is corrected to the usual mesh by the change that r²SCAN shows between the two. In HSE06, where we tested it, that leaves an error of about 2 meV per atom in an insulator, and up to 20 in a metal. Where both functionals give a crystal no moments and a gap of over 0.15 eV, and r²SCAN shows that the coarser mesh displaces its structure, that is corrected in the same way.", "caveats": ["Spin–orbit coupling, which is left out, may narrow or close this gap. In our tests on 266 insulators with bismuth, pooled over methods from PBE and r²SCAN to hybrids and G₀W₀, it took 0.45 eV off the gap in the median, and up to 1.7.", "The real crystal has Ge and Bi partly mixed. This is an ordered model of it."]}, "caution": "Some of these results are doubtful; see the notes after them.", "values": {"volume_Å3_per_atom": 51.3, "density_g_per_cm3": 4.86, "formation_energy_eV_per_atom": -0.178, "band_gap_eV": 1.52, "least_direct_gap_eV": 1.78, "magnetic_order": "none"}, "structure": {"cell": {"a": 4.464, "c": 35.665}, "sites": [["Bi", "2d", "1/3", "2/3", 0.1078], ["Bi", "2d", "1/3", "2/3", 0.4412], ["Ge", "1a", 0, 0, 0], ["Te", "1b", 0, 0, 0.5], ["Te", "2c", 0, 0, 0.1553], ["Te", "2d", "1/3", "2/3", 0.6066], ["Te", "2d", "1/3", "2/3", 0.9522]], "relaxed_in": "B3LYP", "starting_structure": "a calculated one from the Materials Project", "before_relaxation": {"space_group": "P-3m1", "cell": {"a": 4.383, "c": 24.914}, "sites": [["Bi", "2d", "1/3", "2/3", 0.1505], ["Bi", "2d", "1/3", "2/3", 0.4173], ["Ge", "1a", 0, 0, 0], ["Te", "1b", 0, 0, 0.5], ["Te", "2c", 0, 0, 0.2199], ["Te", "2d", "1/3", "2/3", 0.652], ["Te", "2d", "1/3", "2/3", 0.9335]]}}, "notes_on_the_results": {"notes": ["Relaxed Bi₄GeTe₇: space group P-3m1, 12 atoms in the primitive cell, 51.30 Å³ per atom, 4.86 g/cm³", "Neighbours: Bi1 and Bi2 have 6 Te at 3.08 to 3.35 Å [BiTe₆ octahedron, angles 84 to 93°]. Ge has 6 Te at 3.09 Å [GeTe₆ octahedron]. Te1 has 6 Bi at 3.32 Å. Te2 and Te3 have 3 Bi at 3.08 to 3.09 Å. Te4 has 3 Ge at 3.09 Å and 3 Bi at 3.35 Å.", "The strongest bonds, judged by their lengths, form layers.", "Formation energy: −0.178 eV per atom, from rhombohedral Bi (space group R-3m), Ge (space group Fd-3m) and trigonal Te (space group P3_121).", "Magnetism: no moments.", "r²SCAN had relaxed the crystal to 34.77 Å³ per atom.", "Band gap (B3LYP): 1.52 eV, indirect, from a point near k = (0.08, 0.18, 0.31) to A. The least direct gap is 1.78 eV, at a point near k = (0.08, 0, 0.31). Spin–orbit coupling, which is left out, may narrow or close this gap. In our tests on 266 insulators with bismuth, pooled over methods from PBE and r²SCAN to hybrids and G₀W₀, it took 0.45 eV off the gap in the median, and up to 1.7. On this structure r²SCAN's gap is 0.98 eV, and its least direct gap is 1.27 eV. Here k is in the reciprocal axes of the conventional cell."], "on_the_method": {"caveats": ["Its layers, chains or molecules are all but unbound in this functional, so its volume probably depends on where the relaxation stopped."]}}, "run_times": {"this_calculation": ["r²SCAN single point, 2 runs (12 atoms): 9 s (27 k-points, spin-polarised) and 9 s (25 k-points, cell with vacuum) on 4 vCPUs (AMD EPYC).", "r²SCAN single point (12 atoms, 200 k-points, cell with vacuum): 13 s on 16 vCPUs (Intel Xeon).", "r²SCAN relaxation (12 atoms, 27 k-points, 7 steps): 13 s on 4 vCPUs (AMD EPYC).", "r²SCAN relaxation (12 atoms, 144 k-points, 5 steps): 14 s on 16 vCPUs (Intel Xeon).", "B3LYP relaxation, 2 runs (12 atoms, 25 k-points): 2.5 min (cell with vacuum, 2 steps) and 4.3 min (17 steps) on 16 vCPUs.", "r²SCAN single point with band energies, 2 runs (12 atoms, 49 k-points, cell with vacuum): 15 s (bands at 32 k-points) and 44 s (bands at 38 k-points) on 16 vCPUs.", "r²SCAN single point with band energies (12 atoms, 49 k-points, bands at 11 k-points, cell with vacuum): 12 s on 4 vCPUs (AMD EPYC).", "B3LYP single point (12 atoms, 36 k-points, cell with vacuum): 22 s on 32 vCPUs (AMD EPYC).", "B3LYP single point with band energies (12 atoms, 36 k-points, bands at 6 k-points, cell with vacuum): 65 s on 32 vCPUs (AMD EPYC).", "Together these used 3.0 vCPU-hours."]}}